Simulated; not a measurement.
{"formula": "CsRbCeF6", "space_group": "P-31c", "property": "refractive index and optical absorption", "method": {"name": "r²SCAN by independent particles, moved to HSE06's gap, without excitons, local fields, phonons or spin–orbit coupling", "program": "dft", "known_error": "In our tests on 54 crystals with direct gaps over 1.2 eV, it missed the refractive index measured below the gap by 3% on average, while Abbe numbers were about a quarter too high, and absorption near the edge was often only half the measured."}, "notes": ["r²SCAN misplaces the f levels of Ce, so the transitions from or to them are unreliable.", "The onsets share the error of HSE06's gap. In our three tests on gaps that end in an empty f level, HSE06 without spin–orbit coupling lay 0 to 1.1 eV above the measured optical gap.", "The remaining notes are on the crystal's structure and ground state.", "The gap of a halide in r²SCAN is typically 25 to 35% too narrow, by our tests."], "caution": "Some of these results are doubtful; see the notes after them.", "structure": {"cell": {"a": 6.956, "c": 10.594}, "sites": [["Cs", "2b", 0, 0, 0], ["Rb", "2c", "1/3", "2/3", 0.25], ["Ce", "2d", "2/3", "1/3", 0.25], ["F", "12i", 0.0674, 0.4065, 0.6404]], "relaxed_in": "r²SCAN", "starting_structure": "a calculated one from the Alexandria database"}, "values": {"refractive_index_at_long_wavelengths": 1.43, "electronic_permittivity": 2.05, "refractive_index_at_589_nm": 1.44, "refractive_index_at_589_nm_by_polarisation": {"across c": 1.45, "along c": 1.43}, "birefringence_at_long_wavelengths": 0.025, "birefringence_at_589_nm": 0.026, "abbe_number": 52, "onset_of_direct_absorption_at_1_per_μm_eV": 5.79, "onset_above_band_gap_eV": 0.3, "onset_of_direct_absorption_at_10_per_μm_eV": 6.01, "direct_absorption_at_589_nm_per_μm": 0, "efficiency_of_an_ideal_solar_cell_0.5_μm_thick_by_direct_absorption_percent": 0.0}, "ground_state": {"method": "r²SCAN", "program": "dft", "energy_above_hull_meV_per_atom": 58, "magnetic_order": "none"}, "notes_on_the_results": {"notes": ["Every transition is moved up by 1.95 eV, which makes the least direct gap 5.49 eV, as in HSE06. That is also its band gap.", "The transition across r²SCAN's least direct gap, at Γ, is forbidden or nearly so: its Kane energy 2|p|²/m is under 0.01 eV. No transition at that point up to 3.0 eV higher has a mean Kane energy of 1 eV.", "The polarisations' onsets lie close together: their spread, from where one reaches 1 per μm to where all do, is 0.05 eV.", "Up to 12 eV, the mean ε₂, smoothed by 0.1 eV, has peaks of 1.3 at 6.1 eV, 0.66 at 6.5 eV, 2.4 at 7.1 eV and 2.2 at 8.1 eV.", "Spin–orbit coupling, which is left out, narrows the least direct gap by 0.22 eV, and may move the onsets by as much."]}, "run_times": {"this_property": ["HSE06 single point with band energies (18 atoms, 18 k-points, bands at 2 k-points): 45 s on 16 vCPUs (AMD EPYC).", "r²SCAN single point with independent-particle optics (18 atoms, 48 k-points, 177 bands, k·p interpolation between the k-points): 65 s on 4 vCPUs (Intel Xeon).", "r²SCAN single point with independent-particle optics (18 atoms, 48 k-points, 1 k-point for the optics, 65 empty bands): 27 s on 4 vCPUs (Intel Xeon).", "Together these used 18 vCPU-minutes."]}}